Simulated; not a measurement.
{"formula": "Lu15YO24", "space_group": "C2", "property": "electric field gradients and quadrupole couplings", "method": {"name": "r²SCAN", "program": "dft", "known_error": "In our tests on 74 crystals, 83 quadrupole couplings of various elements lay typically 10% from the measured ones, and within 25% four times in five, though small ones can be far off."}, "notes": ["The gradients are for atoms at rest. Vzz is the tensor's principal value of largest size. A coupling is the size of eQVzz/h, for the isotope's tabulated quadrupole moment Q (Stone, IAEA, INDC(NDS)-0833, 2021). A site's number counts its element's sites in the structure's order.", "Spin–orbit coupling is left out, which can move the gradients at and beside Lu. In our tests it moved some heavy elements' by next to nothing, and Bi's in Bi₂Se₃ by over half.", "The remaining notes are on the crystal's structure and ground state.", "The gap in r²SCAN is typically 20 to 30% too narrow, by our tests."], "structure": {"cell": {"a": 14.66, "b": 10.375, "c": 10.372, "beta": 134.95}, "sites": [["Lu", "2a", 0, -0.0003, 0], ["Lu", "2a", 0, 0.5, 0], ["Lu", "2b", 0, 0.0663, 0.5], ["Lu", "4c", 0.0331, 0.2822, 0.7838], ["Lu", "4c", 0.0337, 0.7836, 0.2833], ["Lu", "4c", 0.2493, 0.0326, 0.0319], ["Lu", "4c", 0.2496, 0.0333, 0.5332], ["Lu", "4c", 0.2494, 0.2836, 0.2493], ["Lu", "4c", 0.2492, 0.7821, 0.2484], ["Y", "2b", 0, 0.5653, 0.5], ["O", "4c", 0.1083, 0.1531, 0.0111], ["O", "4c", 0.1082, 0.653, 0.2055], ["O", "4c", 0.1083, 0.9131, 0.511], ["O", "4c", 0.1104, 0.4108, 0.71], ["O", "4c", 0.1192, 0.8808, 0.9778], ["O", "4c", 0.1201, 0.1859, 0.4789], ["O", "4c", 0.1199, 0.381, 0.2618], ["O", "4c", 0.1214, 0.6862, 0.7648], ["O", "4c", 0.1522, 0.1404, 0.7821], ["O", "4c", 0.1522, 0.4247, 0.0227], ["O", "4c", 0.1531, 0.9247, 0.2829], ["O", "4c", 0.1549, 0.6437, 0.5235]], "relaxed_in": "r²SCAN", "starting_structure": "a guess, made by putting other elements into another crystal's structure, and relaxing or resizing it with learned potentials"}, "values": {"sites": {"Lu1": {"Vzz_1e21_V_per_m2": -14.9, "asymmetry": 0.54, "isotope": "175Lu", "quadrupole_coupling_size_MHz": 1260, "highest_NQR_line_MHz": 262}, "Lu2": {"Vzz_1e21_V_per_m2": -14.0, "asymmetry": 0.43, "isotope": "175Lu", "quadrupole_coupling_size_MHz": 1180, "highest_NQR_line_MHz": 248}, "Lu3": {"Vzz_1e21_V_per_m2": -13.8, "asymmetry": 0.45, "isotope": "175Lu", "quadrupole_coupling_size_MHz": 1166, "highest_NQR_line_MHz": 245}, "Lu4": {"Vzz_1e21_V_per_m2": -13.5, "asymmetry": 0.44, "isotope": "175Lu", "quadrupole_coupling_size_MHz": 1143, "highest_NQR_line_MHz": 240}, "Lu5": {"Vzz_1e21_V_per_m2": -13.5, "asymmetry": 0.55, "isotope": "175Lu", "quadrupole_coupling_size_MHz": 1143, "highest_NQR_line_MHz": 237}, "Lu6": {"Vzz_1e21_V_per_m2": -14.6, "asymmetry": 0.48, "isotope": "175Lu", "quadrupole_coupling_size_MHz": 1230, "highest_NQR_line_MHz": 257}, "Lu7": {"Vzz_1e21_V_per_m2": -14.5, "asymmetry": 0.45, "isotope": "175Lu", "quadrupole_coupling_size_MHz": 1223, "highest_NQR_line_MHz": 257}, "Lu8": {"Vzz_1e21_V_per_m2": 25.8, "asymmetry": 0.06, "isotope": "175Lu", "quadrupole_coupling_size_MHz": 2181, "highest_NQR_line_MHz": 467}, "Lu9": {"Vzz_1e21_V_per_m2": 26.6, "asymmetry": 0.07, "isotope": "175Lu", "quadrupole_coupling_size_MHz": 2241, "highest_NQR_line_MHz": 480}, "Y": {"Vzz_1e21_V_per_m2": -6.88, "asymmetry": 0.53}, "O1": {"Vzz_1e21_V_per_m2": 1.5, "asymmetry": 0.35, "Vzz_axis": "at 79° to its shortest bond (to Lu)", "isotope": "17O", "quadrupole_coupling_size_MHz": 0.93, "highest_NQR_line_MHz": 0.273}, "O2": {"Vzz_1e21_V_per_m2": 1.5, "asymmetry": 0.38, "Vzz_axis": "at 78° to its shortest bond (to Lu)", "isotope": "17O", "quadrupole_coupling_size_MHz": 0.929, "highest_NQR_line_MHz": 0.271}, "O3": {"Vzz_1e21_V_per_m2": 1.54, "asymmetry": 0.33, "Vzz_axis": "at 80° to its shortest bond (to Lu)", "isotope": "17O", "quadrupole_coupling_size_MHz": 0.951, "highest_NQR_line_MHz": 0.28}, "O4": {"Vzz_1e21_V_per_m2": 1.65, "asymmetry": 0.36, "Vzz_axis": "at 29° to its shortest bond (to Lu)", "isotope": "17O", "quadrupole_coupling_size_MHz": 1.02, "highest_NQR_line_MHz": 0.299}, "O5": {"Vzz_1e21_V_per_m2": 1.6, "asymmetry": 0.4, "Vzz_axis": "at 80° to its shortest bond (to Lu)", "isotope": "17O", "quadrupole_coupling_size_MHz": 0.988, "highest_NQR_line_MHz": 0.288}, "O6": {"Vzz_1e21_V_per_m2": 1.53, "asymmetry": 0.44, "Vzz_axis": "at 79° to its shortest bond (to Lu)", "isotope": "17O", "quadrupole_coupling_size_MHz": 0.945, "highest_NQR_line_MHz": 0.274}, "O7": {"Vzz_1e21_V_per_m2": 1.55, "asymmetry": 0.45, "Vzz_axis": "at 79° to its shortest bond (to Lu)", "isotope": "17O", "quadrupole_coupling_size_MHz": 0.961, "highest_NQR_line_MHz": 0.278}, "O8": {"Vzz_1e21_V_per_m2": 1.68, "asymmetry": 0.62, "Vzz_axis": "at 78° to its shortest bond (to Lu)", "isotope": "17O", "quadrupole_coupling_size_MHz": 1.04, "highest_NQR_line_MHz": 0.293}, "O9": {"Vzz_1e21_V_per_m2": 1.49, "asymmetry": 0.33, "Vzz_axis": "at 79° to its shortest bond (to Lu)", "isotope": "17O", "quadrupole_coupling_size_MHz": 0.922, "highest_NQR_line_MHz": 0.271}, "O10": {"Vzz_1e21_V_per_m2": 1.44, "asymmetry": 0.5, "Vzz_axis": "at 78° to its shortest bond (to Lu)", "isotope": "17O", "quadrupole_coupling_size_MHz": 0.894, "highest_NQR_line_MHz": 0.257}, "O11": {"Vzz_1e21_V_per_m2": 1.51, "asymmetry": 0.42, "Vzz_axis": "at 79° to its shortest bond (to Lu)", "isotope": "17O", "quadrupole_coupling_size_MHz": 0.937, "highest_NQR_line_MHz": 0.272}, "O12": {"Vzz_1e21_V_per_m2": 1.23, "asymmetry": 0.51, "Vzz_axis": "at 81° to its shortest bond (to Lu)", "isotope": "17O", "quadrupole_coupling_size_MHz": 0.762, "highest_NQR_line_MHz": 0.218}}}, "ground_state": {"method": "r²SCAN", "program": "dft", "energy_above_hull_meV_per_atom": 1, "magnetic_order": "none"}, "notes_on_the_results": {"notes": ["By Löwdin's projections, O4's p orbital along the axis of Vzz holds 1.66 electrons, and the two across it 1.68 each on average; O5's p orbital along the axis of Vzz holds 1.66 electrons, and the two across it 1.68 each on average; O8's p orbital along the axis of Vzz holds 1.66 electrons, and the two across it 1.68 each on average. These counts move charge from anions to cations, so they compare only between sites with like neighbours, and to about 0.03 electron. In our tests an imbalance of under 0.2 electron followed the gradient poorly."]}, "run_times": {"this_property": ["r²SCAN single point with electric field gradients (40 atoms, 72 k-points): 70 s on 16 vCPUs (AMD EPYC).", "r²SCAN single point (40 atoms, 72 k-points): 88 s on 16 vCPUs (AMD EPYC).", "Together these used 42 vCPU-minutes."]}}